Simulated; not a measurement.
{"formula": "CaAu8", "space_group": "I4/mmm", "property": "orbital make-up of the electronic states", "method": {"name": "r²SCAN, with Löwdin's projections of the states", "program": "our DFT code", "known_error": "In our tests on 61 crystals, our DFT code and VASP agreed within 0.05 eV on a centre and 1 point on a share nine times in ten, but another choice of orbitals often changes a share by 10 to 60% of itself, and typically moves a centre by 0.1 eV, or by 0.3 for an early metal's d and 0.7 for a metal's p."}, "notes": ["Our DFT code projects the states on free atoms' orbitals, made orthogonal by Löwdin's method, and our own script averages over energy, so counts and shares are approximate.", "A shell's centre is the mean energy of the middle 80% of its filled states, over all its element's atoms, and its marks are the means around their 10% and 90% points. Its count includes its share of the bonds, so a formally empty shell has one too.", "Energies are from the Fermi level, and states are counted down to −12 eV. A shell may have gaps between its marks, so its centre is a mean and needn't be a level. Weight in a distant band can pull a mark far out, and the centre too.", "Densities of states are of both spins, and are converged to about 5%, except beside narrow peaks and in dips. Those at the Fermi level are averaged over about 0.1 eV, so beside a steep edge they take in its tail.", "The empty d shell of Ca is projected on for the shares, and not for the counts.", "The d shell of Ca is wide enough to take in part of the neighbours' states, so its weight at the Fermi level can be too high.", "These states are calculated without spin–orbit coupling, which would split Au 5d."], "caution": "Some of these results are doubtful; see the notes after them.", "structure": {"cell": {"a": 8.737, "c": 4.331}, "sites": [["Ca", "2a", 0, 0, 0], ["Au", "8h", 0.3314, 0.3314, 0], ["Au", "8i", 0.3358, 0, 0]], "relaxed_in": "r²SCAN", "starting_structure": "a calculated one from the Alexandria database"}, "values": {"filled_shells": {"Au 5d": {"electrons_per_atom": 9.8, "centre_eV": -4.41, "lower_mark_eV": -6.2, "upper_mark_eV": -2.7}}, "states_at_the_fermi_level_per_eV_per_atom": 0.33, "mean_states_per_eV_per_atom_in_ranges_from_the_fermi_level": {"−1.5 to 0 eV": 0.27, "−0.3 to 0 eV": 0.3, "0 to 0.3 eV": 0.31, "0 to 1.5 eV": 0.31}, "shares_at_the_fermi_level_percent": {"Au 5d": 25, "Ca 3d": 9, "the rest": 67}, "states_at_the_fermi_level_per_eV_per_atom_of_its_element": {"Ca 3d": 0.26, "Au 5d": 0.091}}, "ground_state": {"method": "r²SCAN", "program": "our DFT code", "energy_above_hull_meV_per_atom": 71, "magnetic_order": "none"}, "notes_on_the_results": {"notes": ["Within 1.5 eV of the Fermi level the density of states, per eV and atom and averaged over about 0.1 eV, is highest (0.34) at +1.05 eV. Within 1.5 eV of the Fermi level it is lowest (0.21) at −0.90 eV.", "The rest of the states lies in shells that aren't named, such as most elements' outer s, or in no orbital, as between the atoms. At the Fermi level it is so large that the named shells are a poor description. Most metals' empty p shells aren't projected on, so their neighbours' counts and shares take in part of that weight."]}, "run_times": {"this_property": ["Our DFT code, r²SCAN single point with density of states, 2 runs (9 atoms, 9×9×9 k-mesh, 17×17×17 k-mesh for the density of states): 26 to 45 s each on 16 vCPUs.", "Of these, the runs added for the analysis of the shells (methods run: r²SCAN) used 12 vCPU-minutes.", "Of these, the runs added for the analysis of the Fermi level (methods run: r²SCAN) used 6.9 vCPU-minutes.", "A calculation may also rest on runs that weren't added for it."]}}